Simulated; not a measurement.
{"material": "amorphous SiO₂/largely crystalline HfO₂ with an oxide layer of 75% Al and 25% Sn", "family": "dipole layers between amorphous silica and largely crystalline hafnia", "design": {"dopant": "Sn", "codopant": "Al", "share": 75}, "added_cations_1e14_per_cm2": {"Al": 5.44, "Sn": 1.81}, "method": "Learned potentials made this structure. NEP89 quenched the two films, and PET-MAD relaxed them, and then, with every mass set to 25 u, melted the middle of the stack at 5000 K, held it at 3200 K for 4.5 ps, cooled it to 1400 K in 9 ps and then to 100 K, and relaxed it. r²SCAN at 500 eV (PAW, Γ point, dipole correction) then relaxed it for up to 12 steps, towards 0.12 eV/Å. Atoms tagged 0 stayed where the potentials put them, and those tagged 2 moved as one body. The undoped stacks' and crystalline oxides' values were calculated beforehand in the DFT code, with the same PAW files. A threshold shift is the vacuum step of a blank, which is the same stack with a layer of HfO₂, less this stack's.", "check_against_measurements": "This method missed its check: for six elements, differences between mean shifts were 0.32 V off, where 0.25 was allowed and predicting no change gives 0.44. That supports a large change's direction, and not its size. The other quantities are unchecked. Measured with Al alone, in other stacks: +40 mV for each 10¹⁴/cm² (Suarez-Segovia et al., IEEE Electron Device Letters), and +0.12 V for 0.56 nm of its oxide (Zheng et al., IEEE Transactions on Electron Devices, 2022). No measured shift was compared for Sn.", "limits": "There is no silicon channel, gate metal or fixed charge, and the layer was put at the interface by hand. The potentials have no explicit long-range electrostatics. PET-MAD's energies favour large dipoles more than r²SCAN's do, so it probably exaggerates differences between layers. The slab's free faces can set its gap. The melt's height is fixed by an assumed volume for each oxide, which the added thickness mostly repeats.", "note": "This is one small glass. Its step scatters from glass to glass by 0.6 to 1.2 V, depending on the layer, so only the mean of many is a prediction. A state's shares are as the DFT code divides it among the atoms, and another division would give other shares.", "zero_of_the_shifts": "The blank only adds HfO₂ to HfO₂, which should shift nothing, yet its vacuum step lies 0.26 ± 0.05 V from that of the stack with no layer, for an unknown cause. So the zero of these shifts is unsure by about that much, and those from the blank were mostly more negative than the measured ones. This layer's mean shift is negative from the blank and positive from the stack with no layer, so the calculation doesn't show which way it moves a threshold.", "threshold_shift_of_all_cells_V": {"mean": -0.05, "standard_error": 0.076, "cells": 117, "mean_from_the_stack_with_no_layer": 0.253}, "r2SCAN": {"vacuum_step_hafnia_less_silica_eV": -0.93, "slab_gap_eV": 3.359, "highest_filled_state_shares": {"Si": 0.0, "O": 0.95, "Hf": 0.05, "Sn": 0.0, "Al": 0.0}, "lowest_empty_state_shares": {"Si": 0.01, "O": 0.6, "Hf": 0.1, "Sn": 0.26, "Al": 0.04}, "threshold_shift_V": -0.336, "largest_force_left_eV_per_angstrom": 0.363, "dopants": {"Al": {"effective_coordination_number": 4.24, "oxygen_bond_angstrom": 1.806, "share_of_its_oxygens_on_Si": 0.36, "share_of_its_oxygens_on_Hf": 0.73}, "Sn": {"effective_coordination_number": 4.87, "oxygen_bond_angstrom": 1.994, "share_of_its_oxygens_on_Si": 0.12, "share_of_its_oxygens_on_Hf": 0.88}}, "Si_O_Si_bridges": 43, "oxygens_on_one_Si": 10, "O_O_bonds": 0}, "structure_from_the_learned_potentials": {"cell_angstrom": [10.5, 10.5, 29.0], "elements": "Si O Si O O O O O O Si O O Si O O O Si O O O Si O O O Si O O O O O Si O Si Si Si Si Si Si O O O O O Si Si O O O Si O O Si O Si Si O O Si O Si O O O O Si O O O O O Si O O O O Hf O O O O Hf O O Hf O Hf Hf O O O O O Hf O Hf O Hf O Hf Hf Hf O Hf O Hf O Hf O Hf O O Hf O O Hf O Hf O O O O O O Hf Hf Hf Hf O O O O Hf O O O O O O O O O Hf O O Sn O O Al O O O Al O O O Al O Al Sn O O O Al O Al", "tags": "110101100111101110000000111110101111000111001001001010011001101110010001122221121222121211112112111212122211222112112211121112211222222211112212111111111111111111111", "positions_angstrom": [[9.738, 3.834, 15.053], [5.711, 3.914, 19.311], [9.562, 9.841, 6.616], [10.348, 9.077, 12.418], [8.583, 8.67, 6.008], [10.272, 3.987, 13.549], [1.828, 1.106, 12.103], [3.155, 3.699, 8.171], [9.185, 4.072, 5.911], [2.606, 4.635, 11.236], [2.944, 0.686, 9.807], [10.002, 2.605, 11.406], [7.658, 7.88, 9.848], [2.905, 9.26, 7.903], [4.117, 8.998, 10.309], [6.441, 3.723, 10.257], [2.82, 9.567, 9.53], [1.441, 1.63, 7.606], [7.373, 2.01, 6.09], [2.531, 6.176, 7.621], [7.741, 3.559, 6.542], [5.068, 5.57, 7.9], [2.299, 7.861, 5.68], [6.284, 1.317, 8.362], [2.368, 1.826, 10.772], [1.347, 2.707, 9.855], [9.251, 8.178, 10.162], [6.19, 5.317, 12.279], [1.616, 1.822, 17.826], [8.574, 0.166, 7.632], [2.027, 1.019, 13.705], [7.752, 3.458, 8.197], [5.284, 9.162, 11.48], [7.015, 2.516, 9.302], [7.141, 5.009, 11.037], [9.152, 1.273, 11.192], [7.122, 0.737, 7.105], [2.515, 6.272, 6.003], [0.587, 4.054, 7.626], [0.63, 0.364, 14.236], [8.87, 0.704, 12.685], [3.268, 5.485, 10.023], [2.121, 0.061, 5.702], [1.067, 1.28, 6.037], [9.79, 10.154, 13.54], [4.037, 5.784, 5.526], [10.129, 0.573, 5.703], [1.416, 8.951, 10.162], [3.575, 5.255, 8.455], [0.416, 9.106, 7.127], [8.696, 4.784, 11.534], [7.108, 8.424, 6.706], [8.324, 3.115, 15.214], [5.492, 5.781, 6.34], [1.964, 9.177, 6.577], [10.031, 0.197, 10.369], [5.332, 0.09, 12.247], [1.657, 3.068, 8.343], [7.347, 8.009, 8.266], [10.089, 4.096, 11.944], [7.268, 6.333, 10.121], [6.373, 9.893, 6.547], [4.996, 7.937, 12.508], [0.987, 4.793, 11.419], [10.406, 9.166, 10.768], [0.985, 2.749, 5.328], [1.237, 5.369, 5.455], [7.847, 1.618, 10.345], [6.233, 7.219, 6.074], [6.572, 4.59, 6.014], [0.334, 4.105, 6.026], [6.726, 8.881, 10.722], [0.194, 9.639, 19.287], [2.328, 8.165, 21.851], [0.565, 3.232, 23.666], [4.077, 7.051, 22.138], [5.822, 5.645, 21.652], [0.616, 1.684, 20.03], [3.76, 1.601, 16.576], [7.581, 0.425, 23.603], [5.96, 9.977, 19.632], [4.073, 3.236, 23.665], [0.571, 0.422, 23.609], [4.07, 1.8, 22.14], [7.191, 7.852, 16.271], [0.577, 7.048, 22.145], [9.475, 7.965, 19.453], [7.568, 3.234, 23.662], [7.639, 5.117, 18.241], [3.398, 0.335, 14.178], [9.787, 7.069, 17.586], [3.961, 1.532, 19.614], [9.319, 4.384, 23.239], [5.779, 10.462, 17.718], [6.0, 6.026, 19.442], [2.315, 0.388, 21.654], [7.371, 3.096, 18.471], [6.76, 5.291, 15.529], [4.236, 2.957, 18.153], [2.318, 4.383, 23.24], [2.329, 0.312, 19.347], [5.82, 2.916, 21.844], [0.893, 5.681, 16.778], [4.069, 5.675, 23.606], [0.566, 1.798, 22.137], [4.083, 8.483, 23.666], [9.247, 0.613, 19.334], [0.671, 4.645, 18.509], [5.822, 4.385, 23.234], [7.576, 8.484, 23.664], [5.827, 8.168, 21.843], [3.817, 8.089, 18.297], [0.579, 6.964, 20.093], [9.32, 5.644, 21.659], [3.014, 4.527, 14.513], [6.156, 2.888, 16.938], [9.33, 9.636, 23.235], [9.33, 8.166, 21.851], [3.962, 6.659, 19.985], [2.901, 9.856, 17.64], [7.38, 1.56, 19.888], [0.581, 8.481, 23.672], [9.631, 5.434, 15.563], [7.454, 9.933, 16.158], [2.168, 5.66, 19.62], [7.572, 1.8, 22.133], [5.829, 9.633, 23.235], [5.418, 2.685, 14.158], [2.997, 3.966, 19.26], [5.824, 0.391, 21.652], [7.568, 5.677, 23.611], [7.576, 7.051, 22.139], [4.073, 0.425, 23.608], [2.318, 2.912, 21.854], [9.325, 0.391, 21.648], [2.313, 5.64, 21.656], [8.816, 9.652, 14.72], [2.211, 6.785, 17.859], [3.883, 9.44, 19.866], [7.744, 6.904, 20.056], [0.571, 5.673, 23.616], [2.328, 9.634, 23.24], [7.998, 9.474, 19.659], [9.319, 2.918, 21.846], [8.211, 6.172, 16.69], [0.462, 3.454, 16.08], [5.821, 0.109, 15.195], [4.84, 6.258, 12.72], [4.915, 6.118, 17.644], [3.228, 3.112, 11.323], [3.045, 4.009, 16.492], [4.369, 10.42, 16.472], [9.323, 2.617, 18.477], [2.176, 2.538, 14.393], [1.731, 5.827, 14.989], [6.567, 3.436, 15.26], [5.802, 8.087, 18.899], [0.527, 2.903, 18.686], [5.414, 6.853, 15.905], [4.408, 8.508, 16.301], [4.493, 5.94, 14.462], [3.284, 5.334, 12.53], [2.136, 2.42, 16.248], [8.584, 0.327, 17.432], [5.081, 0.935, 13.786]]}, "structure_after_r2SCAN": {"cell_angstrom": [10.5, 10.5, 29.0], "elements": "Si O Si O O O O O O Si O O Si O O O Si O O O Si O O O Si O O O O O Si O Si Si Si Si Si Si O O O O O Si Si O O O Si O O Si O Si Si O O Si O Si O O O O Si O O O O O Si O O O O Hf O O O O Hf O O Hf O Hf Hf O O O O O Hf O Hf O Hf O Hf Hf Hf O Hf O Hf O Hf O Hf O O Hf O O Hf O Hf O O O O O O Hf Hf Hf Hf O O O O Hf O O O O O O O O O Hf O O Sn O O Al O O O Al O O O Al O Al Sn O O O Al O Al", "tags": "110101100111101110000000111110101111000111001001001010011001101110010001122221121222121211112112111212122211222112112211121112211222222211112212111111111111111111111", "positions_angstrom": [[9.82, 3.342, 15.091], [5.752, 3.527, 19.338], [9.562, 9.841, 6.616], [10.364, 8.97, 12.339], [8.583, 8.67, 6.008], [10.279, 3.525, 13.562], [1.772, 1.057, 12.038], [3.155, 3.699, 8.171], [9.185, 4.072, 5.911], [2.698, 4.532, 11.283], [3.011, 0.636, 9.798], [9.911, 2.632, 11.186], [7.754, 7.789, 9.813], [2.905, 9.26, 7.903], [4.228, 8.962, 10.264], [6.678, 3.632, 10.392], [2.902, 9.518, 9.528], [1.441, 1.63, 7.606], [7.373, 2.01, 6.09], [2.531, 6.176, 7.621], [7.741, 3.559, 6.542], [5.068, 5.57, 7.9], [2.299, 7.861, 5.68], [6.284, 1.317, 8.362], [2.411, 1.766, 10.745], [1.413, 2.698, 9.862], [9.346, 8.14, 10.046], [6.333, 5.36, 12.271], [1.803, 1.489, 17.907], [8.574, 0.166, 7.632], [2.077, 0.805, 13.603], [7.752, 3.458, 8.197], [5.367, 9.054, 11.475], [7.094, 2.458, 9.316], [7.334, 4.985, 11.096], [9.217, 1.202, 11.103], [7.122, 0.737, 7.105], [2.515, 6.272, 6.003], [0.587, 4.054, 7.626], [0.696, 0.167, 14.182], [9.005, 0.671, 12.622], [3.259, 5.424, 10.039], [2.121, 0.061, 5.702], [1.067, 1.28, 6.037], [9.832, 10.042, 13.468], [4.037, 5.784, 5.526], [10.129, 0.573, 5.703], [1.52, 8.879, 10.169], [3.575, 5.255, 8.455], [0.416, 9.106, 7.127], [8.845, 4.842, 11.733], [7.108, 8.424, 6.706], [8.366, 2.691, 15.238], [5.492, 5.781, 6.34], [1.964, 9.177, 6.577], [10.148, 0.144, 10.312], [5.488, -0.022, 12.244], [1.657, 3.068, 8.343], [7.347, 8.009, 8.266], [10.158, 3.96, 12.016], [7.484, 6.21, 10.051], [6.373, 9.893, 6.547], [4.972, 7.86, 12.496], [1.097, 4.64, 11.59], [10.488, 9.103, 10.702], [0.985, 2.749, 5.328], [1.237, 5.369, 5.455], [7.889, 1.412, 10.244], [6.233, 7.219, 6.074], [6.572, 4.59, 6.014], [0.334, 4.105, 6.026], [6.816, 8.699, 10.77], [0.286, 9.281, 19.336], [2.362, 7.747, 21.875], [0.599, 2.813, 23.69], [4.111, 6.633, 22.161], [5.857, 5.226, 21.676], [0.653, 1.304, 20.048], [3.835, 1.251, 16.534], [7.615, 0.006, 23.626], [6.017, 9.591, 19.665], [4.107, 2.817, 23.688], [0.606, 0.004, 23.632], [4.105, 1.382, 22.163], [7.395, 7.516, 16.219], [0.611, 6.63, 22.168], [9.515, 7.581, 19.493], [7.603, 2.816, 23.686], [7.706, 4.732, 18.26], [3.435, 0.054, 13.954], [9.8, 6.815, 17.677], [4.028, 1.113, 19.687], [9.353, 3.966, 23.263], [5.878, 10.139, 17.756], [6.048, 5.636, 19.454], [2.349, -0.03, 21.678], [7.43, 2.73, 18.51], [6.942, 4.944, 15.599], [4.256, 2.524, 18.264], [2.353, 3.965, 23.263], [2.338, -0.123, 19.38], [5.855, 2.498, 21.868], [1.321, 5.039, 16.624], [4.104, 5.257, 23.629], [0.601, 1.38, 22.161], [4.117, 8.065, 23.69], [9.299, 0.224, 19.356], [0.766, 4.229, 18.46], [5.856, 3.967, 23.257], [7.611, 8.066, 23.688], [5.862, 7.75, 21.866], [3.882, 7.697, 18.282], [0.623, 6.563, 20.115], [9.354, 5.226, 21.682], [3.439, 4.047, 14.429], [6.218, 2.507, 16.979], [9.364, 9.218, 23.259], [9.364, 7.748, 21.874], [4.002, 6.273, 19.985], [3.0, 9.502, 17.644], [7.433, 1.181, 19.916], [0.616, 8.063, 23.695], [9.852, 4.91, 15.728], [7.537, 9.607, 16.134], [2.192, 5.291, 19.628], [7.606, 1.382, 22.157], [5.864, 9.215, 23.258], [5.312, 2.562, 14.274], [3.07, 3.601, 19.322], [5.858, -0.027, 21.676], [7.602, 5.258, 23.635], [7.611, 6.633, 22.162], [4.108, 0.006, 23.631], [2.352, 2.494, 21.878], [9.36, -0.027, 21.671], [2.347, 5.222, 21.68], [8.833, 9.529, 14.62], [2.317, 6.352, 17.812], [3.915, 9.028, 19.87], [7.775, 6.513, 20.082], [0.605, 5.255, 23.64], [2.362, 9.215, 23.263], [8.04, 9.105, 19.7], [9.353, 2.5, 21.869], [8.418, 5.796, 16.753], [0.529, 2.802, 16.046], [5.87, -0.135, 15.202], [4.933, 6.186, 12.772], [5.0, 5.738, 17.627], [3.324, 2.996, 11.326], [2.994, 3.688, 16.512], [4.486, 10.079, 16.556], [9.378, 2.209, 18.469], [2.345, 2.256, 14.362], [1.946, 5.208, 14.779], [6.652, 3.122, 15.359], [5.859, 7.709, 18.889], [0.583, 2.505, 18.694], [5.626, 6.542, 15.963], [4.573, 8.182, 16.329], [4.695, 5.709, 14.492], [3.489, 5.141, 12.551], [2.205, 2.015, 16.238], [8.685, -0.118, 17.445], [5.107, 0.695, 13.816]]}, "run_times": ["melt and quench of 2 cells with the learned potential PET-MAD, 64 runs (165 atoms): 2,051 to 6,573 s each on 4 vCPUs (AMD EPYC, Intel Xeon).", "r²SCAN relaxation, 127 runs (165 atoms): 98 to 1,062 s each on 16 vCPUs (AMD EPYC, Intel Xeon).", "HSE06 single point, 3 runs (165 atoms): 389 to 684 s each on 16 vCPUs (AMD EPYC)."]}